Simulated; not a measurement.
{"formula": "MnFe2Sb2(PO4)6", "space_group": "R-3", "property": "effective masses", "method": {"name": "r²SCAN+U without spin–orbit coupling or phonons, as the bare bands' conductivity masses, averaged over each edge's carriers at 300 K", "program": "The DFT code and BoltzTraP2 26.3.1"}, "notes": ["A carrier's mass is the harmonic mean over directions.", "The distance to the next band is the least at one k-point, among the states within 0.1 eV of the edge.", "A density-of-states mass is that of one band with both spins which would hold as many carriers.", "The moments are held in their order, which a real crystal may have lost at 300 K. Another order, even of nearly the same energy, can halve or double a heavy mass.", "These masses can depend strongly on the U, and with the same U two codes differed by a quarter in one of our tests. Real carriers in such a crystal may hop as small polarons, which are left out.", "Coordinates of k are in the reciprocal axes of the conventional cell.", "The remaining notes are on the crystal's structure and ground state.", "In our tests on oxides, the gap in r²SCAN with a U missed measured ones by 0.5 eV on average, and was about as often too wide as too narrow.", "r²SCAN+U can choose the wrong magnetic order, or give one to a crystal that really has none."], "caution": "Some of these results are doubtful; see the notes after them.", "values": {"electron_mass_mₑ": 28, "electron_masses_by_direction_mₑ": {"in the ab plane": 32, "along c": 22}, "electron_density_of_states_mass_mₑ": 15, "effective_density_of_conduction_states_at_300_K_per_cm3": 1.4e+21, "conduction_bottom_at": "zone-boundary point k = (0, 0.5, 1)", "distance_to_the_next_conduction_band_of_its_spin_eV": 0.0, "distance_to_the_conduction_bottom_of_the_other_spin_eV": 1.3, "hole_mass_mₑ": 6.5, "hole_masses_by_direction_mₑ": {"in the ab plane": 8.8, "along c": 4.3}, "hole_density_of_states_mass_mₑ": 6.7, "effective_density_of_valence_states_at_300_K_per_cm3": 4.3e+20, "valence_top_at": "zone-boundary point k = (0.5, 0, 0.5)", "distance_to_the_next_valence_band_of_its_spin_eV": 0.0, "distance_to_the_valence_top_of_the_other_spin_eV": 0.24}, "structure": {"cell": {"a": 8.367, "c": 21.799}, "sites": [["Mn", "3a", 0, 0, 0], ["Fe", "6c", 0, 0, 0.1461], ["Sb", "6c", 0, 0, 0.3545], ["P", "18f", 0.0067, 0.2943, 0.7492], ["O", "18f", 0.0016, 0.2002, 0.8084], ["O", "18f", 0.026, 0.191, 0.0804], ["O", "18f", 0.0744, 0.2206, 0.6953], ["O", "18f", 0.0799, 0.2194, 0.405]], "relaxed_in": "r²SCAN+U (U = 1.7 eV on Mn and 2.5 eV on Fe)", "starting_structure": "a calculated one from the Materials Project"}, "ground_state": {"method": "r²SCAN+U", "program": "dft", "energy_above_hull_meV_per_atom": 0, "magnetic_order": "ferrimagnetic"}, "notes_on_the_results": {"on_the_method": {"known_error": "We have no test on magnets or on bands as narrow as its electrons' and holes', whose masses depend strongly on the functional and the U, and whose real carriers often hop as small polarons."}}, "run_times": {"this_property": ["r²SCAN+U single point with band energies, 6 runs (35 atoms, 98 k-points, spin-polarised): from 20 s (bands at 1 k-point) to 2.6 min (bands at 320 k-points) on 16 vCPUs (AMD EPYC), summing to 7.5 min.", "BoltzTraP2, band interpolation and Boltzmann transport (35 atoms, 14 bands, 213 irreducible k-points): 7 s on 4 vCPUs (AMD EPYC).", "Together these used 2.0 vCPU-hours."]}}